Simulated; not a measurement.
{"material": "amorphous SiO₂/largely crystalline HfO₂ with an oxide layer of 75% Rb and 25% Ga", "family": "dipole layers between amorphous silica and largely crystalline hafnia", "design": {"dopant": "Ga", "codopant": "Rb", "share": 75}, "added_cations_1e14_per_cm2": {"Ga": 1.81, "Rb": 5.44}, "method": "Learned potentials made this structure. NEP89 quenched the two films, and PET-MAD relaxed them, and then, with every mass set to 25 u, melted the middle of the stack at 5000 K, held it at 3200 K for 4.5 ps, cooled it to 1400 K in 9 ps and then to 100 K, and relaxed it. r²SCAN at 500 eV (PAW, Γ point, dipole correction) then relaxed it for up to 12 steps, towards 0.12 eV/Å. Atoms tagged 0 stayed where the potentials put them, and those tagged 2 moved as one body. The undoped stacks' and crystalline oxides' values were calculated beforehand in the DFT code, with the same PAW files. A threshold shift is the vacuum step of a blank, which is the same stack with a layer of HfO₂, less this stack's.", "check_against_measurements": "This method missed its check: for six elements, differences between mean shifts were 0.32 V off, where 0.25 was allowed and predicting no change gives 0.44. That supports a large change's direction, and not its size. The other quantities are unchecked. No measured shift was compared for Ga. No measured shift was compared for Rb.", "limits": "There is no silicon channel, gate metal or fixed charge, and the layer was put at the interface by hand. The potentials have no explicit long-range electrostatics. PET-MAD's energies favour large dipoles more than r²SCAN's do, so it probably exaggerates differences between layers. The slab's free faces can set its gap. The melt's height is fixed by an assumed volume for each oxide, which the added thickness mostly repeats.", "note": "This is one small glass. Its step scatters from glass to glass by 0.6 to 1.2 V, depending on the layer, so only the mean of many is a prediction. A state's shares are as the DFT code divides it among the atoms, and another division would give other shares.", "zero_of_the_shifts": "The blank only adds HfO₂ to HfO₂, which should shift nothing, yet its vacuum step lies 0.26 ± 0.05 V from that of the stack with no layer, for an unknown cause. So the zero of these shifts is unsure by about that much, and those from the blank were mostly more negative than the measured ones.", "threshold_shift_of_all_cells_V": {"mean": -1.394, "standard_error": 0.114, "cells": 125, "mean_from_the_stack_with_no_layer": -1.127}, "r2SCAN": {"vacuum_step_hafnia_less_silica_eV": -0.431, "slab_gap_eV": 3.608, "highest_filled_state_shares": {"O": 0.94, "Si": 0.05, "Hf": 0.0, "Ga": 0.0, "Rb": 0.01}, "lowest_empty_state_shares": {"O": 0.6, "Si": 0.31, "Hf": 0.02, "Ga": 0.01, "Rb": 0.06}, "threshold_shift_V": -1.177, "largest_force_left_eV_per_angstrom": 0.12, "dopants": {"Ga": {"effective_coordination_number": 3.92, "oxygen_bond_angstrom": 1.854, "share_of_its_oxygens_on_Si": 0.43, "share_of_its_oxygens_on_Hf": 0.43}, "Rb": {"effective_coordination_number": 5.84, "oxygen_bond_angstrom": 2.939, "share_of_its_oxygens_on_Si": 0.76, "share_of_its_oxygens_on_Hf": 0.28}}, "Si_O_Si_bridges": 44, "oxygens_on_one_Si": 8, "O_O_bonds": 0}, "structure_from_the_learned_potentials": {"cell_angstrom": [10.5, 10.5, 29.0], "elements": "O O O Si O Si O Si O O O Si Si O Si O Si O O Si O O O Si Si O O O Si Si O Si O Si O Si O Si O Si O O Si O Si O O O O Si O O O O O O O O O O Si O Si O Si O O O O O Si O Hf Hf O Hf O O O O O O Hf O Hf Hf O Hf O Hf O O O O O Hf Hf Hf O O Hf O Hf O O O O Hf Hf O O O Hf O O O Hf O O Hf O O O Hf O O O O O O Hf O Hf O O O Hf O O Hf O O Hf O O Ga Rb O Rb O Ga O Rb Rb O O Rb Rb", "tags": "11101001101000111110100100000011100101010110010010110101001111001000111022211212212212111122111211121212112121212212112221222121211121221212122111111111111111", "positions_angstrom": [[2.133, 6.192, 9.768], [3.299, 0.198, 12.123], [4.507, 0.618, 9.848], [3.048, 6.274, 8.416], [3.752, 8.096, 12.386], [3.704, 4.766, 5.95], [3.866, 1.414, 7.461], [3.583, 9.493, 13.232], [8.565, 8.526, 11.681], [5.513, 8.206, 5.336], [5.781, 4.776, 12.642], [8.765, 9.824, 6.268], [5.03, 0.634, 8.278], [2.208, 0.648, 5.512], [1.01, 7.335, 10.208], [4.98, 9.682, 14.108], [5.783, 7.349, 9.001], [5.644, 6.348, 10.277], [8.059, 1.883, 9.901], [8.962, 6.721, 6.46], [9.909, 7.111, 9.914], [8.94, 5.704, 7.739], [10.147, 10.12, 5.424], [2.76, 6.777, 12.456], [7.987, 1.631, 8.255], [7.657, 6.452, 5.489], [0.04, 3.918, 8.897], [5.44, 9.821, 7.386], [5.764, 9.775, 5.779], [8.961, 4.293, 8.536], [2.309, 9.471, 14.21], [5.895, 9.512, 15.539], [0.496, 1.113, 9.335], [3.611, 1.467, 5.86], [2.461, 5.691, 5.348], [5.117, 5.131, 11.189], [8.666, 0.412, 7.458], [7.26, 3.195, 10.546], [1.766, 6.825, 7.594], [0.468, 10.022, 9.018], [6.324, 6.992, 7.533], [8.115, 4.444, 9.936], [3.634, 1.431, 11.05], [6.371, 1.542, 8.328], [6.106, 6.777, 5.928], [7.188, 2.737, 12.125], [8.414, 3.063, 7.606], [5.112, 5.533, 5.524], [1.35, 8.924, 9.894], [1.471, 6.856, 5.985], [7.103, 8.24, 9.506], [9.44, 9.565, 9.373], [4.819, 0.511, 5.184], [3.617, 5.55, 11.755], [8.879, 8.308, 6.865], [4.563, 2.342, 12.069], [3.632, 4.993, 7.571], [3.628, 3.132, 5.538], [1.293, 7.155, 11.811], [0.022, 2.802, 11.457], [8.702, 8.313, 10.138], [7.478, 9.731, 15.228], [1.202, 9.896, 5.93], [1.726, 8.403, 5.451], [5.764, 3.117, 12.926], [1.096, 9.805, 7.535], [4.09, 7.516, 8.614], [7.354, 10.024, 5.452], [5.7, 3.819, 10.3], [2.431, 2.313, 10.397], [0.702, 2.618, 10.07], [10.402, 6.494, 5.718], [4.12, 9.376, 23.382], [9.377, 9.371, 23.394], [5.267, 0.623, 23.816], [2.786, 9.422, 19.721], [1.716, 3.999, 20.182], [0.34, 2.371, 21.998], [1.704, 0.743, 20.162], [5.592, 5.875, 21.997], [5.263, 4.126, 23.811], [2.309, 6.563, 13.991], [4.116, 5.872, 23.382], [8.123, 2.371, 21.811], [5.776, 0.796, 18.369], [1.458, 0.623, 22.28], [5.354, 0.227, 16.484], [0.463, 7.493, 18.243], [10.159, 0.399, 16.306], [8.405, 5.888, 19.689], [0.343, 9.373, 21.999], [8.118, 5.874, 21.81], [4.5, 2.52, 18.105], [9.774, 5.749, 18.122], [4.219, 4.157, 20.016], [1.453, 7.622, 22.276], [5.685, 4.129, 18.637], [3.054, 2.364, 19.636], [4.553, 5.751, 18.052], [2.827, 0.628, 23.755], [0.363, 0.796, 18.094], [0.02, 7.617, 23.809], [3.156, 5.946, 19.623], [5.262, 7.623, 23.813], [5.702, 2.852, 14.46], [6.673, 9.395, 18.347], [8.081, 0.623, 23.773], [5.824, 7.472, 18.21], [4.117, 2.372, 23.384], [4.147, 7.895, 19.297], [2.866, 5.869, 21.793], [9.415, 0.479, 19.487], [1.454, 4.121, 22.277], [2.872, 9.384, 21.794], [6.978, 4.097, 20.18], [5.598, 9.376, 22.002], [8.37, 2.356, 19.678], [7.027, 5.772, 18.147], [2.823, 4.124, 23.75], [9.375, 2.368, 23.394], [0.338, 5.87, 21.994], [6.932, 7.53, 20.084], [8.077, 7.624, 23.767], [6.708, 4.124, 22.293], [0.02, 4.12, 23.812], [6.963, 0.732, 20.141], [2.87, 2.371, 21.793], [1.412, 9.508, 18.29], [2.824, 7.625, 23.745], [9.695, 2.584, 18.068], [8.288, 9.236, 19.591], [7.01, 2.466, 18.145], [9.372, 5.869, 23.393], [9.249, 8.685, 17.685], [8.077, 4.122, 23.767], [8.127, 9.381, 21.812], [0.42, 4.132, 18.632], [0.024, 0.62, 23.814], [1.779, 5.683, 18.276], [6.712, 0.624, 22.297], [5.597, 8.061, 16.253], [5.597, 2.373, 22.003], [6.707, 7.624, 22.294], [1.736, 7.583, 20.099], [10.043, 8.414, 14.542], [1.312, 7.988, 14.806], [0.0, 0.061, 12.558], [1.289, 7.536, 16.519], [9.283, 6.141, 12.799], [9.493, 7.623, 19.929], [9.21, 9.316, 15.902], [4.143, 0.436, 19.482], [4.559, 5.613, 15.21], [6.67, 10.3, 11.913], [1.723, 2.403, 18.057], [9.493, 4.117, 20.074], [8.198, 2.28, 15.541], [3.314, 1.696, 15.469]]}, "structure_after_r2SCAN": {"cell_angstrom": [10.5, 10.5, 29.0], "elements": "O O O Si O Si O Si O O O Si Si O Si O Si O O Si O O O Si Si O O O Si Si O Si O Si O Si O Si O Si O O Si O Si O O O O Si O O O O O O O O O O Si O Si O Si O O O O O Si O Hf Hf O Hf O O O O O O Hf O Hf Hf O Hf O Hf O O O O O Hf Hf Hf O O Hf O Hf O O O O Hf Hf O O O Hf O O O Hf O O Hf O O O Hf O O O O O O Hf O Hf O O O Hf O O Hf O O Hf O O Ga Rb O Rb O Ga O Rb Rb O O Rb Rb", "tags": "11101001101000111110100100000011100101010110010010110101001111001000111022211212212212111122111211121212112121212212112221222121211121221212122111111111111111", "positions_angstrom": [[2.11, 6.174, 9.74], [3.294, 0.095, 12.061], [4.502, 0.576, 9.828], [3.048, 6.274, 8.416], [3.676, 7.947, 12.136], [3.704, 4.766, 5.95], [3.866, 1.414, 7.461], [3.564, 9.295, 13.067], [8.585, 8.478, 11.658], [5.513, 8.206, 5.336], [5.763, 4.696, 12.57], [8.765, 9.824, 6.268], [5.03, 0.634, 8.278], [2.208, 0.648, 5.512], [0.959, 7.296, 10.175], [4.988, 9.397, 13.895], [5.772, 7.323, 9.0], [5.649, 6.247, 10.211], [8.09, 1.846, 9.889], [8.962, 6.721, 6.46], [9.87, 7.08, 9.837], [8.94, 5.704, 7.739], [10.147, 10.12, 5.424], [2.727, 6.607, 12.292], [7.987, 1.631, 8.255], [7.657, 6.452, 5.489], [0.04, 3.918, 8.897], [5.44, 9.821, 7.386], [5.764, 9.775, 5.779], [8.961, 4.293, 8.536], [2.312, 9.251, 14.068], [5.881, 9.203, 15.328], [0.455, 1.094, 9.335], [3.611, 1.467, 5.86], [2.461, 5.691, 5.348], [5.114, 5.018, 11.103], [8.666, 0.412, 7.458], [7.276, 3.142, 10.529], [1.766, 6.825, 7.594], [0.445, 10.003, 9.015], [6.324, 6.992, 7.533], [8.119, 4.413, 9.941], [3.614, 1.358, 11.026], [6.371, 1.542, 8.328], [6.106, 6.777, 5.928], [7.182, 2.67, 12.098], [8.414, 3.063, 7.606], [5.112, 5.533, 5.524], [1.308, 8.89, 9.894], [1.471, 6.856, 5.985], [7.072, 8.221, 9.519], [9.414, 9.538, 9.348], [4.819, 0.511, 5.184], [3.586, 5.372, 11.596], [8.879, 8.308, 6.865], [4.55, 2.27, 12.033], [3.632, 4.993, 7.571], [3.628, 3.132, 5.538], [1.214, 7.031, 11.761], [0.009, 2.809, 11.441], [8.685, 8.279, 10.115], [7.46, 9.436, 15.006], [1.202, 9.896, 5.93], [1.726, 8.403, 5.451], [5.749, 3.045, 12.882], [1.096, 9.805, 7.535], [4.09, 7.516, 8.614], [7.354, 10.024, 5.452], [5.713, 3.714, 10.232], [2.408, 2.25, 10.39], [0.688, 2.598, 10.059], [10.402, 6.494, 5.718], [4.109, 9.031, 23.128], [9.366, 9.026, 23.14], [5.256, 0.278, 23.562], [2.768, 9.083, 19.471], [1.708, 3.659, 19.925], [0.329, 2.026, 21.743], [1.68, 0.406, 19.903], [5.581, 5.53, 21.743], [5.252, 3.781, 23.557], [2.35, 6.356, 13.83], [4.105, 5.527, 23.127], [8.112, 2.026, 21.557], [5.757, 0.462, 18.142], [1.447, 0.278, 22.025], [5.324, -0.078, 16.252], [0.443, 7.155, 18.011], [10.152, 0.088, 16.066], [8.384, 5.55, 19.435], [0.332, 9.028, 21.745], [8.107, 5.53, 21.556], [4.48, 2.183, 17.872], [9.756, 5.416, 17.88], [4.211, 3.817, 19.771], [1.442, 7.277, 22.021], [5.662, 3.795, 18.396], [3.037, 2.024, 19.386], [4.534, 5.427, 17.831], [2.816, 0.283, 23.5], [0.357, 0.457, 17.862], [0.009, 7.272, 23.555], [3.133, 5.604, 19.374], [5.251, 7.278, 23.558], [5.689, 2.769, 14.412], [6.655, 9.066, 18.109], [8.07, 0.278, 23.518], [5.805, 7.147, 17.985], [4.106, 2.027, 23.13], [4.125, 7.57, 19.053], [2.854, 5.524, 21.538], [9.398, 0.139, 19.237], [1.443, 3.776, 22.022], [2.86, 9.039, 21.54], [6.97, 3.762, 19.921], [5.587, 9.031, 21.748], [8.354, 2.019, 19.43], [7.01, 5.448, 17.889], [2.812, 3.779, 23.496], [9.364, 2.023, 23.14], [0.327, 5.525, 21.74], [6.914, 7.191, 19.828], [8.066, 7.278, 23.513], [6.697, 3.778, 22.039], [0.008, 3.775, 23.557], [6.952, 0.393, 19.892], [2.859, 2.026, 21.539], [1.394, 9.167, 18.041], [2.812, 7.28, 23.49], [9.68, 2.243, 17.834], [8.27, 8.906, 19.348], [6.993, 2.12, 17.903], [9.361, 5.524, 23.139], [9.222, 8.351, 17.443], [8.066, 3.777, 23.513], [8.116, 9.036, 21.557], [0.4, 3.793, 18.397], [0.013, 0.275, 23.56], [1.765, 5.332, 18.025], [6.701, 0.279, 22.042], [5.568, 7.753, 16.023], [5.586, 2.028, 21.749], [6.696, 7.279, 22.04], [1.718, 7.24, 19.844], [10.049, 8.157, 14.322], [1.306, 7.756, 14.627], [0.031, -0.063, 12.542], [1.284, 7.186, 16.298], [9.174, 5.992, 12.72], [9.473, 7.288, 19.688], [9.189, 9.016, 15.685], [4.117, 0.092, 19.228], [4.43, 5.344, 15.1], [6.714, 10.262, 11.899], [1.713, 2.058, 17.803], [9.485, 3.783, 19.831], [8.169, 1.984, 15.369], [3.291, 1.487, 15.278]]}, "run_times": ["melt and quench of 2 cells with the learned potential PET-MAD, 64 runs (158 atoms): 2,617 to 5,335 s each on 4 vCPUs (AMD EPYC, Intel Xeon).", "r²SCAN relaxation, 125 runs (158 atoms): 124 to 1,173 s each on 16 vCPUs (AMD EPYC, Intel Xeon).", "HSE06 single point, 4 runs (158 atoms): 615 to 832 s each on 16 vCPUs (Intel Xeon)."]}